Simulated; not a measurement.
{"formula": "FeRhIrPt", "space_group": "Pmmm", "property": "relaxed structure and formation energy", "method": {"name": "r²SCAN", "program": "dft", "known_error": "On magnetic metals in our tests, it missed measured formation enthalpies by 0.08 eV per atom and volumes by 2% on average. Its competing phases and elements may have used any of our builds. Put on one zero, their energies agreed within 0.13 meV per atom in nine of ten, but about one magnetic run in fifty ended in another state."}, "notes": ["A learned potential took the relaxation's first steps, and DFT finished it. No distortion of lower symmetry was looked for, except any that an order of spins or orbitals brings, so the crystal may be unstable against one.", "The values with spin–orbit coupling rest on a further run, with no atom moved and the spins started along c. All the others leave it out.", "The hull is built from a list of measured and predicted phases of these elements, in the same method. Most of those were relaxed by a learned potential and then loosely by DFT, which in a few left the potential's cell as it was.", "In our tests the cohesive energies of 22 transition metals missed by 0.4 eV per atom on average, and a compound carries its elements' errors in proportion.", "The states at the Fermi level are averaged over about 0.1 eV.", "Our list of phases has no other structure of this formula, so none was compared.", "r²SCAN puts the magnetic metals Cr, Fe and Co too low in energy beside many of their compounds, so one that has been made can seem unstable, most of all where that element is among its competing phases. In our tests, the formation energies of CoSb, Co₂P, Zr₂Co, HfCo₂, FeGe, FeSi and Cr₃Si lay about 0.1 to 0.2 eV per atom above measured ones, but those of Pt's alloys with Cr or Fe (CrPt₃, FePt, FePt₃ and Fe₃Pt) lay about as far below.", "r²SCAN can give a metal moments that are too large, or that the real one lacks, and can choose the wrong order."], "caution": "Some of these results are doubtful; see the notes after them.", "values": {"formation_energy_eV_per_atom": -0.169, "energy_above_hull_meV_per_atom": 32, "cohesive_energy_eV_per_atom": 5.9, "band_gap_eV": 0.0, "states_at_fermi_level_per_eV_per_atom": 0.69, "unenhanced_sommerfeld_coefficient_mJ_per_K2_per_mol_of_atoms": 1.62, "density_g_per_cm3": 16.26, "volume_Å3_per_atom": 13.94, "magnetic_order": "antiferromagnetic", "kind_of_order_is_decided_in_this_method": false, "net_moment_μB_per_formula_unit": 0.0, "formation_energy_with_spin_orbit_eV_per_atom": -0.167, "band_gap_with_spin_orbit_eV": 0.0, "states_at_fermi_level_with_spin_orbit_per_eV_per_atom": 0.7, "dimensions_of_bonding": 3, "is_polar": false, "nearest_neighbours_Å": {"Fe–Ir": 2.68, "Rh–Pt": 2.68}, "neighbours": {"Fe": "4 Ir at 2.68 Å, 4 Rh at 2.70 Å and 4 Pt at 2.72 Å [cuboctahedron]", "Rh": "4 Pt at 2.68 Å, 4 Fe at 2.70 Å and 4 Ir at 2.72 Å [cuboctahedron]", "Ir": "4 Fe at 2.68 Å, 4 Pt at 2.70 Å and 4 Rh at 2.72 Å [cuboctahedron]", "Pt": "4 Rh at 2.68 Å, 4 Ir at 2.70 Å and 4 Fe at 2.72 Å [cuboctahedron]"}, "shortest_distances_of_other_pairs_Å": {"Fe–Fe": 3.76, "Rh–Rh": 3.76, "Ir–Ir": 3.76, "Pt–Pt": 3.76}, "lowest_mixture_of_other_formulas": [{"formula": "FeIr7", "space_group": "Fm-3m", "share_of_atoms": 0.286, "formation_energy_eV_per_atom": -0.071, "structure_is_from": "Alexandria"}, {"formula": "Fe2Rh3Pt3", "space_group": "Pmmm", "share_of_atoms": 0.286, "formation_energy_eV_per_atom": -0.242, "structure_is_from": "Alexandria"}, {"formula": "FeRhPt2", "space_group": "P4/mmm", "share_of_atoms": 0.286, "formation_energy_eV_per_atom": -0.27, "structure_is_from": "OQMD"}, {"formula": "FeRh", "space_group": "Pm-3m", "share_of_atoms": 0.143, "formation_energy_eV_per_atom": -0.235, "structure_is_from": "the Materials Project"}], "energy_above_that_mixture_meV_per_atom": 32}, "structure": {"cell": {"a": 3.762, "b": 3.825, "c": 3.875}, "sites": [["Fe", "1a", 0, 0, 0], ["Rh", "1d", 0.5, 0, 0.5], ["Ir", "1f", 0.5, 0.5, 0], ["Pt", "1g", 0, 0.5, 0.5]], "relaxed_in": "r²SCAN", "before_relaxation": {"source": "a calculated one from the Alexandria database", "space_group": "Pmmm", "cell": {"a": 3.824, "b": 3.844, "c": 3.877}, "sites": [["Fe", "1a", 0, 0, 0], ["Rh", "1d", 0.5, 0, 0.5], ["Ir", "1f", 0.5, 0.5, 0], ["Pt", "1g", 0, 0.5, 0.5]]}}, "notes_on_the_results": {"notes": ["The formation energy is relative to ferromagnetic bcc Fe, fcc Rh, fcc Ir and fcc Pt.", "The magnetic order is undecided, since the lowest states are too close to rank with confidence."]}, "run_times": {"relaxation_and_ground_state": ["The learned potential PET-OMat, first guess at the structure, which DFT may not use (4 atoms): 10 s on 4 vCPUs (AMD EPYC).", "r²SCAN single point, 13 runs: from 6 s (4 atoms, 150 k-points, spin-polarised) to 21 s (8 atoms, 384 k-points, spin-polarised, light settings) on 4 vCPUs (AMD EPYC), summing to 2.9 min.", "r²SCAN single point, 2 runs (spin-polarised): 13 s (16 atoms, 192 k-points, light settings) and 24 s (8 atoms, 1,872 k-points) on 16 vCPUs (AMD EPYC).", "r²SCAN relaxation, 5 runs (spin-polarised): from 9 s (4 atoms, 686 k-points, 5 steps) to 28 s (4 atoms, 3,718 k-points, 5 steps) on 16 vCPUs (AMD EPYC), summing to 84 s.", "r²SCAN single point with band energies (8 atoms, 1,872 k-points, bands at 283 k-points, spin-polarised): 32 s on 16 vCPUs (AMD EPYC).", "r²SCAN single point with density of states (8 atoms, 216 k-points, 1,728-point k-mesh for the density of states, spin-polarised): 14 s on 16 vCPUs (AMD EPYC).", "r²SCAN+SOC single point with density of states (8 atoms, 216 k-points, 1,728-point k-mesh for the density of states): 46 s on 16 vCPUs (AMD EPYC).", "Together these used 69 vCPU-minutes."]}}